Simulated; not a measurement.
{"formula": "Zn2B2O5", "space_group": "P-1", "property": "electronic permittivity and Born charges", "method": {"name": "HSE06 perturbation theory, with the ions held, on the structure from r²SCAN", "program": "dft", "known_error": "In our tests of HSE06 on 19 crystals without moments, the electronic permittivity was typically 2% from the measured one, and at worst 35% too low."}, "notes": ["The indices and the reflectance, at normal incidence, hold well below the gap and above the vibrations, and the polarisability is by Clausius and Mossotti's relation. A single permittivity is a mean over directions, and the single index and the reflectance follow from the mean electronic permittivity. The principal indices are listed lowest first, and the birefringence is their spread.", "Tensors have x along a and y in the plane of a and b, and a Born tensor is that of the atom at its site's listed position, with a row for each direction of the field. An element's sites are numbered in the structure's order.", "The structure's stability wasn't tested in HSE06.", "The remaining notes are on the crystal's structure and ground state.", "The gap in r²SCAN is typically 20 to 30% too narrow, by our tests."], "values": {"electronic_permittivity": 3.1, "refractive_index": 1.76, "principal_refractive_indices": [1.704, 1.782, 1.795], "birefringence": 0.091, "reflectance_below_the_gap": 0.076, "electronic_polarisability_Å3_per_formula_unit": 8.52, "electronic_permittivity_tensor": [[2.96, -0.09, 0.07], [-0.09, 3.16, 0.05], [0.07, 0.05, 3.18]], "born_charges_e": [{"site": "Zn1", "mean": 2.41, "tensor": [[2.39, -0.01, 0.03], [0.02, 2.4, -0.1], [0.01, -0.12, 2.44]]}, {"site": "Zn2", "mean": 2.34, "tensor": [[2.42, 0.01, -0.04], [0.03, 2.29, 0.14], [-0.02, 0.1, 2.32]]}, {"site": "B1", "mean": 2.26, "tensor": [[1.08, -0.58, 0.21], [-0.58, 2.67, 0.19], [0.28, -0.03, 3.03]]}, {"site": "B2", "mean": 2.28, "tensor": [[1.51, -0.55, 0.58], [-0.65, 2.82, 0.36], [0.48, 0.66, 2.51]]}, {"site": "O1", "mean": -1.89, "tensor": [[-1.58, 0.39, 0.03], [0.42, -2.63, -0.11], [0.03, -0.12, -1.47]]}, {"site": "O2", "mean": -1.81, "tensor": [[-1.56, 0.04, -0.19], [0.08, -1.15, -0.04], [-0.16, 0, -2.72]]}, {"site": "O3", "mean": -1.89, "tensor": [[-1.5, -0.01, -0.11], [0.03, -1.92, -0.53], [-0.09, -0.58, -2.26]]}, {"site": "O4", "mean": -1.88, "tensor": [[-1.44, 0.21, 0.07], [0.19, -2.21, -0.45], [0.06, -0.42, -1.99]]}, {"site": "O5", "mean": -1.82, "tensor": [[-1.33, 0.48, -0.59], [0.48, -2.27, 0.55], [-0.6, 0.51, -1.87]]}]}, "structure": {"cell": {"a": 3.157, "b": 6.106, "c": 9.281, "alpha": 103.92, "beta": 90.57, "gamma": 92.78}, "sites": [["Zn", "2i", 0.2348, 0.3642, 0.0989], ["Zn", "2i", 0.2522, 0.7832, 0.6375], ["B", "2i", 0.3218, 0.3181, 0.6441], ["B", "2i", 0.3172, 0.8797, 0.1695], ["O", "2i", 0.1805, 0.0886, 0.1791], ["O", "2i", 0.2483, 0.275, 0.4961], ["O", "2i", 0.2621, 0.6946, 0.0534], ["O", "2i", 0.2757, 0.5235, 0.7395], ["O", "2i", 0.4657, 0.1392, 0.6996]], "relaxed_in": "r²SCAN", "starting_structure": "a guess, made by putting other elements into another crystal's structure, and relaxing or resizing it with learned potentials"}, "ground_state": {"method": "r²SCAN", "program": "dft", "energy_above_hull_meV_per_atom": 53, "magnetic_order": "none"}, "run_times": {"this_property": ["HSE06 single point (18 atoms, 16 k-points): 10 s on 16 vCPUs (Intel Xeon).", "HSE06 DFPT permittivity and Born charges with their ground state (18 atoms, 16 k-points, further k-points of its own for the field's response): 94 s on 16 vCPUs (Intel Xeon).", "Together these used 28 vCPU-minutes."]}}